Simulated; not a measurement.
{"film": "amorphous In–Ga–Zn oxide (In:Ga:Zn = 1:1:2)", "defect": "an oxygen vacancy", "method": "Plane-wave PAW DFT in our DFT code, at the one k-point (¼, ¼, ¼) and at the film's own fixed lattice. r²SCAN found the structures, with the middle of a smooth cutoff at 330 eV in the searches and then at 540 eV. HSE06, DD-PBE0 and HISS are single points at those structures, at 510 eV. DD-PBE0 has 1/ε∞ = 0.28 of exact exchange, by the film's calculated ε∞, and HISS is a double range-separated hybrid. An even number of electrons was relaxed without spin, and then tested for a lower magnetic state in r²SCAN, but in the hybrids only at saddles with a narrow gap. \"HSE06, relaxed\" is no single point, but has each structure converged again in HSE06. At each charge DFT relaxed starting structures about the site, and for a full shell that stayed there a learned potential proposed more. The lowest form at the site was taken, which needn't be the lowest in the cell. Where hops were searched, it then settled, step by step, into any lower minimum that it reaches with its electrons kept, either over less than 0.2 eV or, if that minimum is no hop away, by a way no higher than its lowest hop. Values are for the settled form unless they say otherwise. A vacancy lies at that O site of the perfect film which is left over when all O are matched to those by the least movement, so it can move while trapped electrons stay on some of the same metals. An ionised one often settles at another site, and its main level then includes that move. Annealing, which wasn't done, would let an ionised one find lower sites and the glass close up further about it, and so raise its levels. A formation energy has the Fermi level at the conduction edge, counts O from ½O₂ and H from ½H₂ at rest, and has Kumagai and Oba's correction for a charge's images. A level (q/q′) is the Fermi level at which those charges tie. Levels are counted from the same method's conduction edge in the perfect cell, with its atoms at rest, so a negative one is in the gap and a positive one in the band. A hop moves an O or H by over 1.5 Å to another site, or changes what an H is bonded to. It keeps any trapped electrons at every minimum and saddle on its way, and in r²SCAN has a barrier back of at least 0.15 eV. Its barrier is r²SCAN's highest saddle over the start, with no zero-point energy or correction for images. Where it has several, those within 0.1 eV of that one were tested too, and some lower ones, as where its prefactor is large. Its rate adds the waiting time over any of them that lengthens the wait by a quarter or more in some method. An untested one may still be the slowest. A rate is along that one way, and counts no time in any minimum but the start. A hop's end may fall further. A single hop may be undone, so these aren't the activation energies of diffusion. Rates are from harmonic transition-state theory with quantum modes and no thermal expansion, times Skodje and Truhlar's tunnelling factor for a parabolic barrier. A prefactor is one saddle's rate divided by exp(−barrier/kT), so it includes the zero-point energy, which the barrier leaves out. Every method's rate has r²SCAN's prefactor, in which any other mode within 15 cm⁻¹ of zero counts as 15. A site that has no such form, as one that traps nothing, has no value. A hop is a site's lowest of its sort in r²SCAN, even where the defect would sooner ionise. A site has no value where none of that sort was converged, and may have none where its search suggests a lower one, so those that have one needn't be typical. Nor has it one in a method in which the hop is shallow, with a filled level at its start or a counted saddle over the conduction edge or within 0.3 eV of it. Two sites of a cell that give the same values, as where they lead to one form, count once. Each quantity is over the sites that have it in all the methods shown, and a method that lacks over a fifth of its sites isn't shown. Sites are grouped by the metals about the vacant site, the hydroxyl's O or the hydride, and for a level about the O that was taken out.", "film's_making": "The film is modelled by 8 cubic, periodic and stoichiometric cells of 162 atoms, with no surface and no hydrogen of their own. A learned potential cooled each from a melt, at 30 K/ps from 1,900 to 700 K, at no pressure. Most compositions were cooled more slowly, but those like this one then tend to crystallise. r²SCAN relaxed the cells to zero pressure, though a cube keeps a shear stress of about 1 GPa, and aged them: it put a vacancy (neutral, and +2) or a proton at each O, or a hydride beside each metal atom, relaxed, undid that and relaxed again, and kept any form that was over 0.04 eV lower with no O–O or metal–metal bond. A wider search can still find lower ones. A sputtered or ALD film isn't made so, and its structure may differ.", "known_errors": {"levels": "At 34 sites r²SCAN's search was repeated with twice the effort and another seed. Of their 60 forms, 49 kept their energy within 0.05 eV. Seven came out lower, by up to 0.4 eV (about 30% of r²SCAN's gap), and four higher, by up to 0.75. Forms in five compositions were relaxed again in cells eight times as large, in r²SCAN at the lower cutoff and with no new search. Some bare vacancies then gave their electrons to the band, and fell by 0.4 to 1.5 eV (30% of r²SCAN's gap or more), so the small cell can hold forms that a film wouldn't. They were all three neutral ones whose filled level lay within 0.3 eV of the conduction edge, three of 13 from there to 0.7, and seven of nine at +1 within 0.6, but none of 13 deeper forms. With electrons kept at the defect, 39 levels moved by 0.05 eV (root mean square; 4% of that gap), and 81 formation energies by 0.06, but 20 others, in which more than five atoms move over 0.5 Å, by 0.18 (15%). At the same structures, 16 r²SCAN levels differed in VASP by 0.04 eV, and 40 formation energies by 0.07 (root mean squares; 3 and 5% of the gap). From each method's conduction edge, 29 levels lay on average 0.57 eV higher in r²SCAN than in the RPA with G₀W₀'s edge, and 0.40 higher in HSE06 (19 and 14% of G₀W₀'s gap). DD-PBE0's and HISS's differed from the RPA's by 2 and 5% of it (root mean squares), though their gaps are 17% wider. Where the ionised vacancy barely stays at its site, how far it settles depends on the search. ", "hops": "At 34 sites r²SCAN's search was repeated with twice the effort and another seed. Of their 50 lowest barriers, 37 stayed within 0.05 eV. The rest moved by a median of 24%, and three several-fold, mostly as the defect began in another form. At the full cutoff and with opposite finite differences, 12 hops' r²SCAN prefactors moved by 0.08 of a decade (root mean square; 20%), but the harmonic approximation itself wasn't tested. Converged again in cells eight times as large, in r²SCAN at the lower cutoff, 61 barriers moved by 0.10 eV (root mean square; 12% of their mean), and most where the defect rearranges the film widely. Nine more had saddles whose filled level lay over r²SCAN's conduction edge or within 0.3 eV of it, and at least four of those ionised. Even with their electrons kept at the defect, the nine fell by 25% on average (17% in HSE06 at those structures), and two by over 75%. At the same structures, 31 r²SCAN barriers differed in VASP by 0.05 eV (root mean square; 6%). Against the RPA at the same structures, 36 barriers of defects with H were on average 12% lower in r²SCAN, and 7 to 8% in HSE06 and DD-PBE0, while HISS's scattered by 12%. For 24 of bare vacancies, the root mean square difference was 5% in HSE06 and DD-PBE0, 10% in r²SCAN and 14% in HISS. "}, "lab_check": {"levels": "We found no measured thermodynamic level or formation energy of this defect in an amorphous film, so those and their trends with composition are unchecked. In crystalline ZnO, each method makes the vacancy deep, with no stable +1 charge, as is observed. Its filled level's depth there was 32% (1.0 eV) less than its absorption peak's energy in HSE06, which misses our bar of 0.8 eV, and 9 to 11% less in DD-PBE0 and HISS. With no bar set, 53 neutral vacancies' filled levels in amorphous InGaZnO₄ were compared with the mean optical depths of states in two sorts of transistor, which were put down to vacancies only by comparison with DFT. On average HSE06's were 17 and 31% too shallow, DD-PBE0's 36 and 13% too deep, and HISS's within 15%. HSE06's gap of amorphous InGaZnO₄ is 21% under measured ones, and DD-PBE0's and HISS's are 8 to 9% over.", "hops": "We found no measured barrier or rate that is known to be this defect's, so these values are unchecked. Models of films' anneals and transistors' drift that were built on like calculations have missed their tests against measurements."}, "density_g/cm³": 5.67, "sites": "32 in 8 cells, each chosen at random, apart from its cell's others", "of_which_are_in_a_lower_form_of_their_cell,_to_which_the_defect_led,_and_needn't_be_typical": 4, "mean_gap_eV": {"r²SCAN": 1.36, "HSE06": 2.5, "DD-PBE0": 3.49, "HISS": 3.41, "HSE06, relaxed": 2.55}, "sites_that_trap_no_further_electrons_in_r²SCAN,_which_alone_searched_them": 0, "other_sites_by_their_stable_charge_at_the_conduction_edge,_before_any_hop": {"HSE06": {"0": 17, "+2": 15}, "DD-PBE0": {"0": 31, "+2": 1}, "HSE06, relaxed": {"0": 16, "+2": 14}}, "sites_whose_lowest_way_out_found_in_r²SCAN_is_to_ionise,_by_charge": {"0": 29}, "the level (+2/0) from the conduction edge, in eV": {"sites": 30, "mean": {"r²SCAN": 0.21, "HSE06": -0.01, "DD-PBE0": -0.41, "HISS": -0.31, "HSE06, relaxed": -0.04}, "standard_deviation": {"r²SCAN": 0.27, "HSE06": 0.3, "DD-PBE0": 0.3, "HISS": 0.34, "HSE06, relaxed": 0.29}, "least": {"r²SCAN": -0.38, "HSE06": -0.66, "DD-PBE0": -1.09, "HISS": -1.03, "HSE06, relaxed": -0.7}, "most": {"r²SCAN": 0.82, "HSE06": 0.65, "DD-PBE0": 0.27, "HISS": 0.51, "HSE06, relaxed": 0.63}, "HSE06's_mean_by_the_metals": {"Ga2Zn": "0.09 at 4 sites", "GaZn2": "-0.02 at 3 sites", "In2Zn2": "-0.06 at 4 sites", "InGaZn2": "-0.01 at 7 sites", "InZn2": "0.15 at 3 sites"}, "note": "At 1 of those 30 sites it rests on a form that is shallow in r²SCAN, with a filled level over the conduction edge or within 0.3 eV of it, and half or more of such forms ionised in a larger cell."}, "the level (+2/0) from the conduction edge once each charge has made the most downhill of its lowest few hops, if any, in eV": {"sites": 31, "mean": {"r²SCAN": 0.29, "HSE06": 0.08, "DD-PBE0": -0.33, "HISS": -0.21, "HSE06, relaxed": 0.05}, "standard_deviation": {"r²SCAN": 0.32, "HSE06": 0.34, "DD-PBE0": 0.35, "HISS": 0.38, "HSE06, relaxed": 0.34}, "least": {"r²SCAN": -0.64, "HSE06": -0.92, "DD-PBE0": -1.34, "HISS": -1.27, "HSE06, relaxed": -0.96}, "most": {"r²SCAN": 0.93, "HSE06": 0.75, "DD-PBE0": 0.36, "HISS": 0.51, "HSE06, relaxed": 0.73}, "HSE06's_mean_by_the_metals": {"Ga2Zn": "0.05 at 5 sites", "In2Zn2": "-0.11 at 5 sites", "InGaZn2": "0.24 at 7 sites", "InZn2": "0.07 at 3 sites"}, "note": "At 1 of those 31 sites it rests on a form that is shallow in r²SCAN, with a filled level over the conduction edge or within 0.3 eV of it, and half or more of such forms ionised in a larger cell."}, "the level (+2/0) from the conduction edge with both charges at the chosen site, before any settling elsewhere, in eV": {"sites": 29, "mean": {"r²SCAN": 0.09, "HSE06": -0.12, "DD-PBE0": -0.53, "HISS": -0.42, "HSE06, relaxed": -0.15}, "standard_deviation": {"r²SCAN": 0.24, "HSE06": 0.27, "DD-PBE0": 0.27, "HISS": 0.31, "HSE06, relaxed": 0.26}, "least": {"r²SCAN": -0.38, "HSE06": -0.66, "DD-PBE0": -1.09, "HISS": -1.03, "HSE06, relaxed": -0.7}, "most": {"r²SCAN": 0.46, "HSE06": 0.38, "DD-PBE0": -0.03, "HISS": 0.11, "HSE06, relaxed": 0.35}, "HSE06's_mean_by_the_metals": {"Ga2Zn": "0.05 at 4 sites", "GaZn2": "-0.02 at 3 sites", "In2Zn2": "-0.39 at 3 sites", "InGaZn2": "-0.09 at 7 sites", "InZn2": "-0.04 at 3 sites"}, "note": "At 1 of those 29 sites it rests on a form that is shallow in r²SCAN, with a filled level over the conduction edge or within 0.3 eV of it, and half or more of such forms ionised in a larger cell."}, "the formation energy at charge +2, in eV": {"sites": 31, "mean": {"r²SCAN": 3.25, "HSE06": 3.52, "DD-PBE0": 4.4, "HISS": 4.58, "HSE06, relaxed": 3.58}, "standard_deviation": {"r²SCAN": 0.55, "HSE06": 0.58, "DD-PBE0": 0.59, "HISS": 0.64, "HSE06, relaxed": 0.58}, "least": {"r²SCAN": 2.5, "HSE06": 2.72, "DD-PBE0": 3.57, "HISS": 3.51, "HSE06, relaxed": 2.78}, "most": {"r²SCAN": 4.28, "HSE06": 4.55, "DD-PBE0": 5.45, "HISS": 5.69, "HSE06, relaxed": 4.59}, "HSE06's_mean_by_the_metals": {"Ga2Zn": "3.77 at 3 sites", "GaZn2": "3.66 at 3 sites", "In2Zn2": "3.59 at 4 sites", "InGaZn2": "3.59 at 6 sites", "InZn3": "3.00 at 3 sites"}}, "the formation energy at charge 0, in eV": {"sites": 31, "mean": {"r²SCAN": 3.64, "HSE06": 3.48, "DD-PBE0": 3.56, "HISS": 3.95, "HSE06, relaxed": 3.48}, "standard_deviation": {"r²SCAN": 0.39, "HSE06": 0.41, "DD-PBE0": 0.42, "HISS": 0.43, "HSE06, relaxed": 0.41}, "least": {"r²SCAN": 2.88, "HSE06": 2.65, "DD-PBE0": 2.71, "HISS": 3.01, "HSE06, relaxed": 2.65}, "most": {"r²SCAN": 4.24, "HSE06": 4.12, "DD-PBE0": 4.2, "HISS": 4.64, "HSE06, relaxed": 4.13}, "HSE06's_mean_by_the_metals": {"Ga2Zn": "3.78 at 5 sites", "GaZn2": "3.63 at 3 sites", "In2Zn2": "3.22 at 4 sites", "InGaZn2": "3.56 at 7 sites", "InZn2": "3.14 at 3 sites"}, "note": "At 1 of those 31 sites it rests on a form that is shallow in r²SCAN, with a filled level over the conduction edge or within 0.3 eV of it, and half or more of such forms ionised in a larger cell."}, "the trapped electrons' Kohn–Sham level, where it's the highest filled one, at charge 0, from the conduction edge, in eV": {"sites": 30, "mean": {"r²SCAN": -0.83, "HSE06": -1.49, "DD-PBE0": -2.38, "HISS": -2.04, "HSE06, relaxed": -1.53}, "standard_deviation": {"r²SCAN": 0.28, "HSE06": 0.34, "DD-PBE0": 0.36, "HISS": 0.4, "HSE06, relaxed": 0.31}, "least": {"r²SCAN": -1.35, "HSE06": -2.12, "DD-PBE0": -3.04, "HISS": -2.81, "HSE06, relaxed": -2.14}, "most": {"r²SCAN": -0.17, "HSE06": -0.65, "DD-PBE0": -1.48, "HISS": -1.05, "HSE06, relaxed": -0.81}, "HSE06's_mean_by_the_metals": {"Ga2Zn": "-1.75 at 5 sites", "GaZn2": "-1.59 at 3 sites", "In2Zn2": "-1.30 at 4 sites", "InGaZn2": "-1.37 at 7 sites"}, "note": "It leaves out any site whose level is buried in the valence band in one of these methods, and so may be too shallow. At 1 of those 30 sites it rests on a form that is shallow in r²SCAN, with a filled level over the conduction edge or within 0.3 eV of it, and half or more of such forms ionised in a larger cell."}, "the barrier of the lowest hop found at charge +2 (the vacancy moves), in eV": {"sites": 30, "mean": {"r²SCAN": 0.64, "HSE06": 0.66, "DD-PBE0": 0.68, "HISS": 0.73, "HSE06, relaxed": 0.66}, "standard_deviation": {"r²SCAN": 0.29, "HSE06": 0.29, "DD-PBE0": 0.3, "HISS": 0.34, "HSE06, relaxed": 0.29}, "least": {"r²SCAN": 0.24, "HSE06": 0.18, "DD-PBE0": 0.17, "HISS": 0.13, "HSE06, relaxed": 0.18}, "most": {"r²SCAN": 1.34, "HSE06": 1.36, "DD-PBE0": 1.4, "HISS": 1.55, "HSE06, relaxed": 1.37}, "HSE06's_mean_by_the_metals": {"Ga2Zn": "0.60 at 3 sites", "GaZn2": "0.84 at 3 sites", "In2Zn2": "0.55 at 4 sites", "InGaZn2": "0.68 at 6 sites", "InZn3": "0.72 at 3 sites"}}, "log10 of the rate per second of the lowest hop found at charge +2 (the vacancy moves), at 100 °C": {"sites": 30, "mean": {"r²SCAN": 4.5, "HSE06": 4.2, "DD-PBE0": 4.0, "HISS": 3.4, "HSE06, relaxed": 4.2}, "standard_deviation": {"r²SCAN": 3.6, "HSE06": 3.6, "DD-PBE0": 3.7, "HISS": 4.1, "HSE06, relaxed": 3.6}}, "log10 of the rate per second of the lowest hop found at charge +2 (the vacancy moves), at 250 °C": {"sites": 30, "mean": {"r²SCAN": 6.9, "HSE06": 6.7, "DD-PBE0": 6.6, "HISS": 6.2, "HSE06, relaxed": 6.7}, "standard_deviation": {"r²SCAN": 2.5, "HSE06": 2.5, "DD-PBE0": 2.5, "HISS": 2.8, "HSE06, relaxed": 2.5}}, "log10 of the rate per second of the lowest hop found at charge +2 (the vacancy moves), at 400 °C": {"sites": 30, "mean": {"r²SCAN": 8.3, "HSE06": 8.1, "DD-PBE0": 8.1, "HISS": 7.7, "HSE06, relaxed": 8.1}, "standard_deviation": {"r²SCAN": 1.9, "HSE06": 1.9, "DD-PBE0": 1.9, "HISS": 2.1, "HSE06, relaxed": 1.9}, "note": "At 1 of the 32 sites the hop is too fast for the theory in some method, and the mean takes its formula's rate all the same, up to kT/h."}, "the barrier of the lowest hop found at charge 0 (the vacancy moves), in eV": {"sites": 26, "mean": {"DD-PBE0": 1.88}, "standard_deviation": {"DD-PBE0": 0.62}, "least": {"DD-PBE0": 1.02}, "most": {"DD-PBE0": 3.62}, "note": "In r²SCAN the defect would probably ionise first at 23 of them, and the hop is shallow at 19 of them, where a larger cell would probably lower its barrier."}, "log10 of the rate per second of the lowest hop found at charge 0 (the vacancy moves), at 100 °C": {"sites": 25, "mean": {"DD-PBE0": -11.7}, "standard_deviation": {"DD-PBE0": 7.8}}, "log10 of the rate per second of the lowest hop found at charge 0 (the vacancy moves), at 250 °C": {"sites": 25, "mean": {"DD-PBE0": -4.3}, "standard_deviation": {"DD-PBE0": 5.5}}, "log10 of the rate per second of the lowest hop found at charge 0 (the vacancy moves), at 400 °C": {"sites": 25, "mean": {"DD-PBE0": -0.2}, "standard_deviation": {"DD-PBE0": 4.2}}}